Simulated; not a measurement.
{"formula": "NH4Fe(HPO3)2", "space_group": "P6_3mc", "property": "electronic permittivity and Born charges", "method": {"name": "HSE06 perturbation theory, with the ions held, on the structure from r²SCAN+U+rVV10 (U = 2.5 eV on Fe), in its magnetic order and averaged over that order's domains", "program": "dft", "known_error": "In our tests of HSE06 on 15 magnetic insulators, beside four in which it gave no value or didn't finish, the electronic permittivity was typically 6% from the measured one, and no crystal's mean error was much over 10%, except in two compounds of Eu, whose values were 20 and 51% too high, but no tested crystal was molecular or hydrogen-bonded or was made of layers or chains."}, "notes": ["The indices and the reflectance, at normal incidence, hold well below the gap and above the vibrations, and the polarisability is by Clausius and Mossotti's relation. A single permittivity is a mean over directions, and the single index and the reflectance follow from the mean electronic permittivity. The principal indices are listed lowest first, and the birefringence is their spread.", "Tensors have x along a and y in the plane of a and b, and a Born tensor is that of the atom at its site's listed position, with a row for each direction of the field. An element's sites are numbered in the structure's order.", "The remaining notes are on the crystal's structure and ground state.", "In our tests on oxides, the gap in r²SCAN with a U missed measured ones by 0.5 eV on average, and was about as often too wide as too narrow.", "r²SCAN+U+rVV10 can choose the wrong magnetic order, or give one to a crystal that really has none."], "caution": "Some of these results are doubtful; see the notes after them.", "values": {"electronic_permittivity": 2.83, "refractive_index": 1.68, "principal_refractive_indices": [1.584, 1.728, 1.728], "birefringence": 0.144, "reflectance_below_the_gap": 0.065, "electronic_polarisability_Å3_per_formula_unit": 14.1, "electronic_permittivity_tensor": [[2.98, 0, 0], [0, 2.98, 0], [0, 0, 2.51]], "born_charges_e": [{"site": "N", "mean": -0.62, "tensor": [[-0.59, 0, 0], [0, -0.59, 0], [0, 0, -0.67]]}, {"site": "H1", "mean": -0.17, "tensor": [[-0.2, 0, 0], [0, -0.2, 0], [0, 0, -0.13]]}, {"site": "H2", "mean": 0.51, "tensor": [[0.37, 0, 0], [0, 0.37, 0], [0, 0, 0.78]]}, {"site": "H3", "mean": -0.25, "tensor": [[-0.28, 0, 0], [0, -0.28, 0], [0, 0, -0.19]]}, {"site": "H4", "mean": 0.48, "tensor": [[0.55, -0.08, 0.2], [-0.08, 0.45, -0.11], [0.25, -0.15, 0.44]]}, {"site": "Fe", "mean": 3.93, "tensor": [[4.44, 0, 0], [0, 4.44, 0], [0, 0, 2.9]]}, {"site": "P1", "mean": 3.08, "tensor": [[3.93, 0, 0], [0, 3.93, 0], [0, 0, 1.37]]}, {"site": "P2", "mean": 3.46, "tensor": [[4.16, 0, 0], [0, 4.16, 0], [0, 0, 2.08]]}, {"site": "O1", "mean": -1.83, "tensor": [[-2.58, 0.72, 0], [0.72, -1.75, 0], [0.11, -0.06, -1.18]]}, {"site": "O2", "mean": -1.96, "tensor": [[-2.82, 0.93, -0.83], [0.93, -1.75, 0.48], [-0.52, 0.3, -1.31]]}]}, "structure": {"cell": {"a": 5.338, "c": 12.665}, "sites": [["N", "2b", "1/3", "2/3", 0], ["H", "2a", 0, 0, 0.2393], ["H", "2b", "1/3", "2/3", 0.0807], ["H", "2b", "1/3", "2/3", 0.5599], ["H", "6c", 0.2295, 0.7705, 0.972], ["Fe", "2b", "1/3", "2/3", 0.2965], ["P", "2a", 0, 0, 0.3491], ["P", "2b", "1/3", "2/3", 0.6705], ["O", "6c", 0.1566, 0.8434, 0.3893], ["O", "6c", 0.4921, 0.5079, 0.703]], "relaxed_in": "r²SCAN+U+rVV10 (U = 2.5 eV on Fe)", "starting_structure": "a calculated one from the Materials Cloud three-dimensional crystals database, as copied in the data set Massive Atomic Diversity"}, "ground_state": {"method": "r²SCAN+U+rVV10", "program": "dft", "energy_above_hull_meV_per_atom": 37, "magnetic_order": "antiferromagnetic"}, "notes_on_the_results": {"notes": ["The structure's stability wasn't tested in HSE06. In r²SCAN+U+rVV10 a vibration at Γ is imaginary, at 408i cm⁻¹."]}, "run_times": {"this_property": ["HSE06 single point (64 atoms, 8 k-points, spin-polarised): 3.0 min on 16 vCPUs (Intel Xeon).", "HSE06 DFPT permittivity and Born charges with their ground state (64 atoms, 8 k-points, further k-points of its own for the field's response, spin-polarised): 8.2 min on 32 vCPUs (AMD EPYC).", "Together these used 5.2 vCPU-hours."]}}